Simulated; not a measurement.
{"formula": "MnPt9In2", "space_group": "P4/mmm", "property": "electric field gradients and quadrupole couplings", "method": {"name": "r²SCAN", "program": "dft", "known_error": "These runs use the DFT code's usual PAW data, as the ground state did."}, "notes": ["The gradients are for atoms at rest. Vzz is the tensor's principal value of largest size. A coupling is the size of eQVzz/h, for the isotope's tabulated quadrupole moment Q (Stone, IAEA, INDC(NDS)-0833, 2021). A site's number counts its element's sites in the structure's order.", "Spin–orbit coupling is left out, which can move the gradients at and beside Pt and In. In our tests it moved some heavy elements' by next to nothing, and Bi's in Bi₂Se₃ by over half.", "The gradients are those of the magnetic state, whose order, uneven filling of the orbitals or slight distortion can give a site a gradient or an asymmetry that the structure's symmetry forbids. Where it makes a site's atoms differ, the largest is given. An NQR line leaves out the hyperfine field of that order, which would split it.", "The remaining notes are on the crystal's structure and ground state.", "r²SCAN can give a metal moments that are too large, or that the real one lacks, and can choose the wrong order."], "caution": "Some of these results are doubtful; see the notes after them.", "values": {"sites": {"Mn": {"Vzz_1e21_V_per_m2": -0.4, "asymmetry": 0.0, "isotope": "55Mn", "quadrupole_coupling_size_MHz": 3.19, "highest_NQR_line_MHz": 0.957}, "Pt1": {"Vzz_1e21_V_per_m2": -5.41, "asymmetry": 0.0, "Vzz_axis": "along c"}, "Pt2": {"Vzz_1e21_V_per_m2": -11.1, "asymmetry": 0.12, "Vzz_axis": "at right angles to c"}, "Pt3": {"Vzz_1e21_V_per_m2": -9.22, "asymmetry": 0.0, "Vzz_axis": "along c"}, "Pt4": {"Vzz_1e21_V_per_m2": -6.97, "asymmetry": 0.0, "Vzz_axis": "at right angles to c"}, "In": {"Vzz_1e21_V_per_m2": 0.57, "asymmetry": 0.0, "isotope": "115In", "quadrupole_coupling_size_MHz": 10.7, "highest_NQR_line_MHz": 1.79}}}, "structure": {"cell": {"a": 3.983, "c": 11.934}, "sites": [["Mn", "1a", 0, 0, 0], ["Pt", "1c", 0.5, 0.5, 0], ["Pt", "2e", 0, 0.5, 0.5], ["Pt", "2h", 0.5, 0.5, 0.3301], ["Pt", "4i", 0, 0.5, 0.1595], ["In", "2g", 0, 0, 0.3304]], "relaxed_in": "r²SCAN", "starting_structure": "a calculated one from the Alexandria database"}, "ground_state": {"method": "r²SCAN", "program": "dft", "energy_above_hull_meV_per_atom": 7, "magnetic_order": "ferromagnetic", "kind_of_order_is_decided_in_this_method": false}, "notes_on_the_results": {"notes": ["At Pt1, a coarser mesh of k-points changes the gradient by 9%.", "By Löwdin's projections in the DFT code, Pt2's d orbitals hold 9.02 electrons, and dxy + dx²−y² − (dxz + dyz)/2 − dz² is +0.05, with z along the axis of Vzz; Pt3's d orbitals hold 9.04 electrons, and dxy + dx²−y² − (dxz + dyz)/2 − dz² is +0.06, with z along the axis of Vzz; Pt4's d orbitals hold 9.02 electrons, and dxy + dx²−y² − (dxz + dyz)/2 − dz² is +0.08, with z along the axis of Vzz. These counts move charge from anions to cations, so they compare only between sites with like neighbours, and to about 0.03 electron. A positive imbalance makes Vzz more positive, but uneven p orbitals, which aren't counted, often outweigh it.", "The gradient at Pt1, Pt2, Pt3 and Pt4 is what is left of large parts that cancel.", "At Mn and In, a coarser mesh of k-points may change the gradient by up to a quarter, or by 0.04 × 10²¹ V/m² where it is small.", "We haven't compared a gradient at Pt1, Pt2, Pt3 and Pt4 with measurement, so the known error doesn't cover it.", "The remaining notes are on the crystal's structure and ground state.", "The magnetic order is undecided, since the lowest states are too close to rank with confidence."]}, "run_times": {"this_property": ["r²SCAN single point with electric field gradients (12 atoms, 972 k-points, spin-polarised): 80 s on 16 vCPUs (Intel Xeon).", "r²SCAN single point with electric field gradients on a coarser k-mesh as a check (12 atoms, 486 k-points, spin-polarised): 2.6 min on 4 vCPUs (Intel Xeon).", "r²SCAN single point (12 atoms, 648 k-points, spin-polarised): 43 s on 16 vCPUs (AMD EPYC).", "Together these used 43 vCPU-minutes."]}}